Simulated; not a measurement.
{"material": "amorphous Ta₆₀Hf₃₅N₅", "nominal_atomic_percent": {"Hf": 35.0, "N": 5.0, "Ta": 60.0}, "how_its_cells_were_made": "The learned potential PET-MAD-S 1.6 cooled 6 melts of about 100 atoms (starting temperature 4500 K) at 99 to 300 K/ps, with its pressure corrected to DFT's, to 45% of their starting temperature, and then to 300 K in a few ps. VASP, in r²SCAN at one k-point, without spin, then relaxed each glass's atoms and volume at 0 K. Springs keep nitrogen atoms from pairing while a cell is hot, so a real melt might lose that nitrogen as gas. So fast a quench leaves more disorder than a real glass has, and the composition may really crystallise or unmix.", "cell": "Number 4 of 6. One cell's values scatter about the glass's.", "atoms_in_the_cell": {"Hf": 35, "N": 5, "Ta": 59}, "structure": {"method": "A learned potential's quench, relaxed in r²SCAN by VASP.", "cubic_cell_side_angstrom": 12.37, "positions_angstrom": {"Hf": [[4.7, 10.79, 2.71], [8.81, 3.87, 8.33], [6.84, 0.45, 4.0], [9.06, 5.29, 10.97], [9.89, 2.19, 10.57], [4.03, 5.12, 4.58], [8.36, 5.98, 6.41], [5.72, 10.09, 5.58], [0.07, 2.05, 2.25], [11.69, 10.14, 11.81], [5.95, 4.26, 6.64], [4.13, 11.67, 12.21], [8.23, 8.3, 4.58], [6.2, 0.97, 6.63], [9.87, 0.59, 4.59], [6.48, 2.57, 9.28], [2.92, 7.34, 3.1], [7.87, 5.74, 1.12], [12.23, 7.59, 4.18], [10.41, 8.54, 6.59], [1.76, 11.55, 10.11], [3.99, 8.74, 0.68], [3.57, 12.35, 5.27], [1.31, 0.63, 7.22], [12.05, 9.54, 8.95], [10.81, 10.09, 4.18], [0.16, 5.05, 2.62], [3.49, 1.21, 2.34], [11.04, 6.64, 0.82], [9.23, 11.33, 11.98], [1.11, 2.36, 9.75], [8.73, 0.63, 8.18], [6.82, 0.05, 10.8], [2.05, 2.7, 4.6], [0.37, 6.88, 7.59]], "N": [[2.64, 11.77, 3.29], [8.2, 7.01, 2.82], [11.76, 1.02, 5.86], [4.9, 11.71, 7.04], [10.73, 3.67, 2.94]], "Ta": [[8.11, 10.75, 2.88], [3.97, 3.86, 9.38], [8.47, 3.02, 5.65], [10.97, 5.0, 6.44], [1.27, 5.48, 5.22], [9.38, 8.37, 11.27], [11.81, 0.9, 12.19], [11.45, 4.57, 9.31], [7.62, 8.5, 7.65], [3.64, 2.61, 6.99], [6.67, 10.05, 0.38], [4.07, 6.73, 10.63], [11.96, 7.17, 10.61], [11.04, 11.59, 6.92], [1.86, 6.49, 0.43], [9.19, 10.3, 9.13], [1.85, 9.9, 3.86], [10.23, 3.77, 0.93], [5.19, 2.62, 4.38], [4.13, 0.57, 8.93], [0.55, 0.06, 4.33], [0.8, 9.83, 6.33], [4.57, 9.78, 10.3], [6.32, 0.56, 1.28], [6.02, 4.77, 11.33], [6.65, 7.62, 11.18], [1.79, 8.9, 11.41], [9.17, 0.89, 1.53], [0.53, 8.87, 1.63], [2.11, 1.49, 12.22], [11.15, 2.19, 7.57], [7.7, 2.76, 12.29], [1.16, 3.92, 7.39], [9.2, 8.68, 1.7], [9.76, 6.97, 8.84], [8.47, 10.87, 6.13], [6.92, 5.37, 3.87], [2.96, 8.1, 5.91], [1.66, 5.52, 9.92], [4.98, 8.25, 8.21], [2.8, 4.12, 2.18], [9.79, 5.6, 3.62], [4.82, 6.1, 1.15], [5.71, 7.1, 5.79], [6.24, 8.04, 2.58], [1.63, 11.48, 1.35], [4.86, 2.01, 11.58], [5.65, 3.48, 1.69], [2.32, 8.28, 8.85], [3.34, 10.51, 7.64], [11.34, 0.03, 9.56], [6.41, 5.94, 8.83], [3.18, 4.21, 11.97], [11.27, 11.55, 1.95], [3.41, 5.91, 7.6], [11.4, 2.96, 4.76], [6.39, 10.89, 8.38], [8.44, 3.03, 2.94], [0.21, 4.15, 12.09]]}}, "density": {"method": "The volume that VASP's r²SCAN gave after the learned potential's quench.", "known_error": "Against 31 measured amorphous metals it was 3% high on average, and its root-mean-square error in a change was 9%.", "g_per_cm3": 14.9}, "resistivity": {"method": "Calculated by the Kubo–Greenwood formula, in r²SCAN without spin, by our plane-wave PAW DFT code, at 500 eV on a shifted 3×3×3 mesh. The formula's delta function is broadened to a half-width of 0.1 eV at 1/e of its height. The conductivity is averaged over the axes. The structure is VASP's relaxed one, with no thermal motion, so the temperature enters only by the Fermi function. Spin–orbit coupling, localisation beyond the cell, and a real sample's impurities, voids and surfaces are left out.", "known_error": "It narrowly missed our bar on 93 measured amorphous metals with under 40% of Mn, Fe and Co. It was about 10% low on average, and the root-mean-square error of the logarithm was 26% (32% among films), against 53% for one constant. By a split made afterwards, the 71 that are based on transition metals give 21% against 28%, with 83% of clearly different pairs in the right order, where our bar is 85%. All ten that measure over 300 µΩ cm came out at 0.4 to 0.7 of that. Only one of the 93 held nitrogen, and none was a boride or phosphide of an early transition metal.", "cautions": ["Some of these results are doubtful; see the notes after them."], "at_300_k_microohm_cm": 161.0, "at_other_broadenings_microohm_cm": {"0.05 eV": 157.0, "0.2 eV": 154.0, "0.4 eV": 149.0}, "notes_on_the_results": {"cautions": ["In this cell, the program found no broadening at which the conductivity is level at 300 K.", "Among the checked alloys that were calculated at 100 to 200 µΩ cm, one constant did as well as this method (22%), so a small difference from another such alloy may not be real."]}}, "density_of_states": {"method": "Our sums over the same levels, in r²SCAN without spin, by our plane-wave PAW DFT code, each broadened by exp(−x²/s²) with s = 0.15 eV, and counting both spins.", "known_error": "It wasn't checked against measurements. A measured Sommerfeld coefficient is larger than the bare one, by the electrons' coupling to vibrations and spins.", "at_the_fermi_level_per_ev_and_atom": 0.87}, "run_times": ["r²SCAN ground state and Kubo–Greenwood sums in our DFT code (99 atoms): 582 s on 16 vCPUs (AMD EPYC)."]}